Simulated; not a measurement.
{"formula": "MnGeO3", "space_group": "Pbca", "property": "relaxed structure and ground state", "method": {"name": "r²SCAN+U (U = 1.7 eV on Mn)", "program": "dft", "in_general": "The crystal is relaxed with density functional theory in a plane-wave PAW code, using r²SCAN+U, with spin. That is r²SCAN, a meta-GGA functional, with Dudarev's U of 1.4 eV on Ti, 1 eV on V, 1 eV on Cr, 1.7 eV on Mn, 2.5 eV on Fe, 2.3 eV on Co, 2.4 eV on Ni, 2.7 eV on Mo and 3 eV on W. DFT starts from a learned potential's guess (PET-MAD or PET-OMat) where that lies near the starting structure, and from the starting structure too where the guess goes far. A few collinear magnetic orders are tried wherever a moment survives, and the relaxation keeps the starting symmetry unless such an order, or an order of the orbitals, lowers it. All this is at 0 K, for perfectly ordered crystals, without zero-point energy, spin–orbit coupling or long-range dispersion forces. Each U acts on the metal's d orbitals, made orthogonal to its neighbours' orbitals. Shinagawa et al. fitted the values to oxides' enthalpies and cathodes' voltages (2026, arXiv:2611.35542), and we refitted V's and Fe's to measured enthalpies, since theirs act on other orbitals and are too strong on these. With a U the d electrons can settle in several states, so the DFT code searches for the lowest within the cell. Where its orbitals have less symmetry than the crystal, the atoms are free to follow. Bonding puts some charge into orbitals that are formally empty, most often under 0.4 of an electron for each orbital and spin, but up to about 0.75 in those that point at the anions around trivalent or tetravalent Mn or Ni. So a d shell's printed occupations add up to more than its ion's count, by about 0.3 for a divalent ion in an oxide, 1 for a trivalent one, 2 for a tetravalent one, and 2 to 4.5 where it is formally empty.", "caveats": ["The reference energies of O₂, F₂, Cl₂ and each metal with a U, and most values of U, were fitted to measured formation enthalpies, which may have included this crystal's."]}, "structure": {"cell": {"a": 5.48, "b": 19.335, "c": 9.27}, "sites": [["Mn", "8c", 0.1403, 0.1235, 0.1537], ["Mn", "8c", 0.1498, 0.1225, 0.517], ["Ge", "8c", 0.0353, 0.7295, 0.6571], ["Ge", "8c", 0.2018, 0.0273, 0.8371], ["O", "8c", 0.023, 0.6808, 0.1602], ["O", "8c", 0.0443, 0.6902, 0.4903], ["O", "8c", 0.1103, 0.5548, 0.6872], ["O", "8c", 0.1778, 0.5685, 0.9849], ["O", "8c", 0.1825, 0.1941, 0.723], ["O", "8c", 0.1968, 0.5629, 0.3395]], "relaxed_in": "r²SCAN+U (U = 1.7 eV on Mn)", "starting_structure": "a calculated one from the Materials Project", "before_relaxation": {"space_group": "Pbca", "cell": {"a": 5.474, "b": 19.251, "c": 9.21}, "sites": [["Mn", "8c", 0.1404, 0.1235, 0.1537], ["Mn", "8c", 0.1486, 0.1225, 0.5171], ["Ge", "8c", 0.0368, 0.7293, 0.6567], ["Ge", "8c", 0.1989, 0.0273, 0.8374], ["O", "8c", 0.0247, 0.6803, 0.16], ["O", "8c", 0.0458, 0.6894, 0.4887], ["O", "8c", 0.1146, 0.555, 0.6852], ["O", "8c", 0.1773, 0.5692, 0.9854], ["O", "8c", 0.1793, 0.1936, 0.7212], ["O", "8c", 0.1948, 0.5635, 0.3398]]}}, "values": {"volume_Å3_per_atom": 12.28, "density_g_per_cm3": 4.75, "formation_energy_eV_per_atom": -1.992, "band_gap_eV": 1.75, "least_direct_gap_eV": 1.8, "magnetic_order": "antiferromagnetic", "net_spin_moment_μB_per_formula_unit": 0.0, "largest_atomic_spin_moment_μB": 4.21}, "notes_on_the_results": {"notes": ["Relaxed MnGeO₃: space group Pbca, 80 atoms in the primitive cell, 12.28 Å³ per atom, 4.75 g/cm³", "Neighbours: Mn1 has 6 O at 2.11 to 2.27 Å [MnO₆ octahedron, angles 80 to 99°]. Mn2 has 6 O at 2.08 to 2.44 Å [MnO₆ octahedron, uneven bonds, angles 71 to 111°]. Ge1 and Ge2 have 4 O at 1.72 to 1.81 Å [GeO₄ tetrahedron, angles 96 to 117°]. O1 and O6 have 1 Ge at 1.74 Å and 3 Mn at 2.15 to 2.27 Å. O2 and O4 have 1 Ge at 1.72 Å and 2 Mn at 2.08 to 2.14 Å. O3 and O5 have 2 Ge at 1.77 to 1.81 Å (123 to 130° apart) and 1 Mn at 2.37 to 2.44 Å. The shortest Mn–Ge distance is 2.99 Å, Mn–Mn 3.12 Å and Ge–Ge 3.18 Å.", "Formation energy: −1.992 eV per atom, from Mn's fitted energy, Ge (space group Fd-3m) and O₂'s fitted energy.", "Magnetism: antiferromagnetic, with no net moment. Spins are opposed in all of the Mn1–Mn2 pairs at 3.12 Å and in all at 3.21 Å. The spins form (120) layers 1.0 to 1.4 Å apart, two up and two down. The moments within atomic spheres, whose radii are about 0.4 of each atom's shortest bond and so grow with it, are Mn1 ±4.21, Mn2 ±4.17 μB.", "This is the lowest state found from 81 collinear starts. On the structure relaxed from parallel spins, rougher runs with fewer k-points give the states these energies in meV per Mn, by the share of pairs that are opposed: this order (all of Mn1–Mn2 at 3.14 Å, all of Mn1–Mn1 at 3.27 Å and half of Mn1–Mn2 at 5.06 Å), −7.0; all of Mn1–Mn2 at 3.14 Å, all of Mn1–Mn1 at 3.27 Å and 1/4 of Mn1–Mn2 at 5.06 Å, −7.0; all of Mn1–Mn2 at 3.14 Å, all of Mn1–Mn1 at 3.27 Å and none of Mn1–Mn2 at 5.06 Å, −7.0; parallel, 0. With each relaxed and with the full k-points, this state lies 7.6 meV per Mn below parallel spins. The list leaves out further states, from −6.6 up.", "Occupations of the d shells' natural orbitals, out of 1 for each spin, with U = 1.7 eV on Mn: Mn1, majority 1.00 × 3, 0.99 × 2 and minority 0.09 × 2, 0.03 × 2, 0.02; Mn2, majority 1.00 × 3, 0.99, 0.98 and minority 0.10, 0.07, 0.03 × 2, 0.02.", "Band gap (r²SCAN+U): 1.75 eV, indirect, from the zone-boundary point k = (0.5, 0, 0) to Γ. The least direct gap is 1.80 eV, at Γ. Here k is in the reciprocal axes of the conventional cell."]}, "run_times": {"this_calculation": ["The learned potential PET-OMat, first guess at the structure, which DFT may not use (80 atoms): 13 s on 4 vCPUs (AMD EPYC).", "r²SCAN+U single point, 87 runs (spin-polarised): from 19 s (80 atoms, 8 k-points, light settings) to 5.0 min (80 atoms, 40 k-points) on 16 vCPUs, summing to 59 min.", "r²SCAN+U relaxation, 4 runs (80 atoms, spin-polarised, 5 steps): from 43 s (12 k-points) to 16 min (40 k-points) on 16 vCPUs, summing to 26 min.", "r²SCAN+U single point with band energies, 3 runs (80 atoms, 40 k-points, spin-polarised): from 3.6 min (bands at 9 k-points) to 17 min (bands at 23 k-points) on 16 vCPUs, summing to 25 min.", "Together these used 29 vCPU-hours."]}}